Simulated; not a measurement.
{"formula": "Ba7Cl2F12", "space_group": "P-6", "property": "refractive index and optical absorption", "method": {"name": "r²SCAN by independent particles, moved to HSE06's gap, without excitons, local fields, phonons or spin–orbit coupling", "program": "dft", "known_error": "In our tests on 54 crystals with direct gaps over 1.2 eV, it missed the refractive index measured below the gap by 3% on average, while Abbe numbers were about a quarter too high, and absorption near the edge was often only half the measured."}, "notes": ["The onsets rest on HSE06's gap, which is too narrow in such halides, and leave out excitons, which lower a real edge and so take back part of that error. In our tests on five, that gap lay from 1.5 eV under the measured edge of absorption to 0.3 above it.", "The remaining notes are on the crystal's structure and ground state.", "The gap of a halide in r²SCAN is typically 25 to 35% too narrow, by our tests."], "values": {"refractive_index_at_long_wavelengths": 1.61, "electronic_permittivity": 2.58, "refractive_index_at_589_nm": 1.62, "birefringence_at_long_wavelengths": 0.002, "birefringence_at_589_nm": 0.002, "abbe_number": 72, "onset_of_direct_absorption_at_1_per_μm_eV": 7.92, "onset_above_band_gap_eV": 0.32, "onset_of_direct_absorption_at_10_per_μm_eV": 8.69, "direct_absorption_at_589_nm_per_μm": 0, "efficiency_of_an_ideal_solar_cell_0.5_μm_thick_by_direct_absorption_percent": 0.0}, "structure": {"cell": {"a": 10.638, "c": 4.166}, "sites": [["Ba", "1a", 0, 0, 0], ["Ba", "3j", 0.409, 0.1095, 0], ["Ba", "3k", 0.1128, 0.7112, 0.5], ["Cl", "1c", "1/3", "2/3", 0], ["Cl", "1f", "2/3", "1/3", 0.5], ["F", "3j", 0.1217, 0.2767, 0], ["F", "3j", 0.4314, 0.3688, 0], ["F", "3k", 0.0494, 0.4358, 0.5], ["F", "3k", 0.2159, 0.1179, 0.5]], "relaxed_in": "r²SCAN", "starting_structure": "a calculated one from the Materials Project"}, "ground_state": {"method": "r²SCAN", "program": "dft", "energy_above_hull_meV_per_atom": 2, "magnetic_order": "none"}, "notes_on_the_results": {"notes": ["Every transition is moved up by 0.90 eV, which makes the least direct gap 7.60 eV, as in HSE06. That is also its band gap.", "The transition across r²SCAN's least direct gap, at Γ, is weak: its Kane energy 2|p|²/m is 0.38 eV, as a mean over polarisations (0.00 across c and 1.1 along c). The first transition at that point whose mean Kane energy is 1 eV or more lies 0.71 eV higher.", "Direct absorption that is under 1 per μm, but can still matter in a thick piece, begins at the least direct gap of 7.60 eV.", "Some polarisation reaches 1 per μm at 7.71 eV, and at 8.03 eV all of them do, a spread of 0.31 eV. By axis, it is first reached at 8.03 eV across c and 7.71 eV along c.", "Up to 15 eV, the mean ε₂, smoothed, has peaks of 2.8 at 9.4 eV and 4.7 at 10.6 eV."]}, "run_times": {"this_property": ["HSE06 single point with band energies (21 atoms, 20 k-points, bands at 4 k-points): 43 s on 16 vCPUs (AMD EPYC).", "r²SCAN single point with independent-particle optics, 2 runs (21 atoms, 63 k-points): 42 s (1 k-point for the optics, 92 empty bands) and 19 min (127 empty bands) on 4 vCPUs (AMD EPYC).", "Together these used 92 vCPU-minutes."]}}